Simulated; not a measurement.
{"formula": "AuScS2", "space_group": "R3m", "property": "relaxed structure and formation energy", "method": {"name": "r²SCAN", "program": "our DFT code", "known_error": "On compounds other than oxides and halides in our tests, it missed measured formation enthalpies by 0.06 eV per atom and volumes by 1.6% on average. Its competing phases and elements may have used any of our builds. Put on one zero, their energies agreed within 0.13 meV per atom in nine of ten, but about one magnetic run in fifty ended in another state."}, "notes": ["A learned potential took the relaxation's first steps, and DFT finished it. No distortion of lower symmetry was looked for, except any that an order of spins or orbitals brings, so the crystal may be unstable against one.", "The values with spin–orbit coupling rest on a further run, with no atom moved. All the others leave it out. In our tests on six compounds, our DFT code and VASP differed by 0.01 eV per atom on average in the coupling's effect on the formation energy.", "The hull is built from a list of measured and predicted phases of these elements, in the same method. Most of those were relaxed by a learned potential and then loosely by DFT, which in a few left the potential's cell as it was.", "In our tests the cohesive energies of 22 transition metals missed by 0.4 eV per atom on average, and a compound carries its elements' errors in proportion.", "A label such as S1 counts that element's sites, in the structure's order.", "The formation energy is relative to fcc Au, hcp Sc (ferromagnetic in r²SCAN, unlike the real metal; the moments lower that metal by about 40 meV per Sc atom) and orthorhombic S₈."], "values": {"formation_energy_eV_per_atom": -1.253, "energy_above_hull_meV_per_atom": 162, "cohesive_energy_eV_per_atom": 4.59, "band_gap_eV": 0.87, "gap_is_direct": false, "least_direct_gap_eV": 1.7, "density_g_per_cm3": 6.18, "volume_Å3_per_atom": 20.57, "magnetic_order": "none", "formation_energy_with_spin_orbit_eV_per_atom": -1.239, "band_gap_with_spin_orbit_eV": 0.8, "least_direct_gap_with_spin_orbit_eV": 1.52, "dimensions_of_bonding": 3, "is_polar": true, "nearest_neighbours_Å": {"Au–S": 2.33, "Sc–S": 2.55}, "neighbours": {"Au": "4 S (1 at 2.33 and 3 at 2.70 Å) and 1 Sc at 3.11 Å [AuS₄, with angles of 88 and 127°]", "Sc": "6 S (3 at 2.55 and 3 at 2.62 Å) and 1 Au at 3.11 Å [ScS₆ octahedron, angles 87 to 94°]", "S1": "3 Sc at 2.62 Å and 3 Au at 2.70 Å", "S2": "1 Au at 2.33 Å and 3 Sc at 2.55 Å"}, "shortest_distances_of_other_pairs_Å": {"Au–Au": 3.74, "Sc–Sc": 3.74}, "lowest_mixture_of_other_formulas": [{"formula": "Sc2S3", "space_group": "Fddd", "share_of_atoms": 0.625, "formation_energy_eV_per_atom": -2.197, "structure_is_from": "the Materials Project"}, {"formula": "Au2S", "space_group": "Pn-3m", "share_of_atoms": 0.375, "formation_energy_eV_per_atom": -0.112, "structure_is_from": "the Materials Project"}], "energy_above_that_mixture_meV_per_atom": 162}, "structure": {"cell": {"a": 3.737, "c": 20.407}, "sites": [["Au", "3a", 0, 0, 0], ["Sc", "3a", 0, 0, 0.1524], ["S", "3a", 0, 0, 0.4129], ["S", "3a", 0, 0, 0.886]], "relaxed_in": "r²SCAN", "before_relaxation": {"source": "a guess, made by putting other elements into another crystal's structure, and relaxing or resizing it with learned potentials", "space_group": "R3m", "cell": {"a": 3.755, "c": 20.255}, "sites": [["Au", "3a", 0, 0, 0], ["Sc", "3a", 0, 0, 0.1518], ["S", "3a", 0, 0, 0.411], ["S", "3a", 0, 0, 0.885]]}}, "notes_on_the_results": {"notes": ["Through its 4 S, Au shares a face with 1 Sc, and corners with 6 Au (Au–S–Au 88°) and 9 Sc. Through its 6 S, Sc shares a face with 1 Au, edges with 6 Sc, and corners with 9 Au.", "Learned potentials relaxed some other structures of this formula and put them higher, and DFT didn't calculate them, so one may still be lower. The nearest is in space group P3m1, and is estimated to lie about 20 meV per atom higher.", "The relaxed crystal is itself among the listed phases, one built by analogy with a form of AgScS₂.", "No moments survive from a start with parallel spins.", "The band gap is indirect, from Γ to the zone-boundary point k = (0, 0.5, 1). The least direct gap lies at Γ. Here k is in the reciprocal axes of the conventional cell.", "At its size, the gap in r²SCAN is typically 20 to 40% too narrow, by our tests, and can be under half the real one."]}, "run_times": {"relaxation_and_ground_state": ["The learned potential PET-MAD, first guess at the structure, which DFT may not use (4 atoms): 8 s on 4 vCPUs (AMD EPYC).", "Our DFT code, r²SCAN single point, 4 runs (4 atoms): from 4 s (196 k-points) to 9 s (512 k-points) on 4 vCPUs (AMD EPYC), summing to 25 s.", "Our DFT code, r²SCAN relaxation (4 atoms, 256 k-points, 6 steps): 9 s on 4 vCPUs (AMD EPYC).", "Our DFT code, r²SCAN single point with band energies, 2 runs (4 atoms, 338 k-points): 4 s (bands at 8 k-points) and 10 s (bands at 154 k-points) on 4 vCPUs (AMD EPYC).", "Our DFT code, r²SCAN+SOC single point with band energies (4 atoms, 196 k-points, bands at 10 k-points): 9 s on 4 vCPUs (AMD EPYC).", "Together these used 4.3 vCPU-minutes."]}}